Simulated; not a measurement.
{"formula": "Cs3RbV2O7", "space_group": "C2/m", "property": "band gap", "method": {"name": "HSE06, without phonons or spin–orbit coupling, but for the values that name the coupling", "program": "dft"}, "notes": ["Coordinates of k are in the reciprocal axes of the conventional cell."], "caution": "The crystal's structure or ground state is in some doubt; see the notes after the results.", "structure": {"cell": {"a": 10.878, "b": 6.647, "c": 7.822, "beta": 103.49}, "sites": [["Cs", "2a", 0, 0, 0], ["Cs", "4i", 0.3281, 0, 0.7967], ["Rb", "2c", 0, 0, 0.5], ["V", "4i", 0.3669, 0, 0.3098], ["O", "2d", 0, 0.5, 0.5], ["O", "4i", 0.2267, 0, 0.366], ["O", "8j", 0.1184, 0.2926, 0.8079]], "relaxed_in": "r²SCAN", "starting_structure": "a calculated one from the Open Quantum Materials Database"}, "values": {"band_gap_eV": 5.09, "gap_type": "indirect", "valence_top_at": "Γ", "conduction_bottom_at": "zone-boundary point k = (1, 0, 0)", "least_direct_gap_eV": 5.19, "least_direct_gap_at": "Γ", "band_gap_with_spin_orbit_eV": 5.08}, "ground_state": {"method": "r²SCAN", "program": "dft", "energy_above_hull_meV_per_atom": 7, "band_gap_eV": 3.91, "magnetic_order": "none"}, "notes_on_the_results": {"notes": ["The gap with spin–orbit coupling is HSE06's, less the 0.01 eV that the coupling takes from the gap in r²SCAN on this structure.", "The remaining notes are on the crystal's structure and ground state.", "The crystal lies 7 meV per atom above another structure of this formula, one from OQMD in space group C2/m too but with its atoms arranged differently."], "on_the_method": {"known_error": "In our tests on 35 oxides of early transition metals to which it gave over 4 eV, HSE06's gap was always wider than the measured one, mostly an edge of absorption, by 1.0 eV on average."}}, "run_times": {"this_property": ["HSE06 single point with band energies (13 atoms, 18 k-points, bands at 5 k-points): 15 s on 16 vCPUs (Intel Xeon).", "r²SCAN+SOC single point with band energies (13 atoms, 36 k-points, with a search for the band edges over many further k-points): 13 s on 16 vCPUs (Intel Xeon).", "Together these used 7.5 vCPU-minutes.", "Of these, the runs added for a study of the band edges with spin–orbit coupling (methods run: r²SCAN+SOC) used 3.5 vCPU-minutes.", "A calculation may also rest on runs that weren't added for it."]}}